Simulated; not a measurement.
{"formula": "Ge3Te2Se", "space_group": "P3m1", "property": "surface energy and band edges", "of": {"face": "(0 1 -1 1)", "terminations": ["half a plane of Ge, with Te2Se at 1.79 Å beneath it as cut", "half a plane of Ge, with Te2Se at 1.57 Å beneath it as cut"]}, "method": {"name": "r²SCAN+rVV10 on a slab", "program": "dft"}, "notes": ["The cut leaves half of one plane on each side, and a face that ends in a whole plane can have very different values.", "The cut breaks 13.1 Ge–Te (2.80 to 3.21 Å) and 6.6 Ge–Se (2.67 to 3.11 Å) bonds per nm², for the two new faces together.", "The slab's two sides differ, so its energy and stress are their means, and any pair of numbers is in the order of the terminations.", "The slab is bare and stoichiometric. A learned potential (PET-OMat) chose its cut.", "The values leave out spin–orbit coupling.", "The remaining notes are on the crystal's structure and ground state.", "Without spin–orbit coupling, a narrow gap in r²SCAN+rVV10 of a compound of Sb, Te, Hg or Tl can be too wide as well as too narrow.", "With spin–orbit coupling a gap in r²SCAN+rVV10 is usually too narrow, so it needn't be nearer the real one than the gap without."], "caution": "Some of these results are doubtful; see the notes after them.", "values": {"mean_surface_energy_J_per_m2": null, "ionisation_energy_eV": null, "electron_affinity_eV": null}, "structure": {"cell": {"a": 4.093, "c": 10.596}, "sites": [["Ge", "1a", 0, 0, 0], ["Ge", "1b", "1/3", "2/3", 0.309], ["Ge", "1c", "2/3", "1/3", 0.6558], ["Te", "1a", 0, 0, 0.4506], ["Te", "1b", "1/3", "2/3", 0.797], ["Se", "1c", "2/3", "1/3", 0.1179]], "relaxed_in": "r²SCAN+rVV10", "starting_structure": "a calculated one from the Open Quantum Materials Database", "slab": {"atoms": 84, "thickness_A": 23.5, "surface_cell": {"a": 4.09, "b": 22.35, "gamma": 90.0}}}, "ground_state": {"method": "r²SCAN+rVV10", "program": "dft", "energy_above_hull_meV_per_atom": 45, "magnetic_order": "none"}, "notes_on_the_results": {"notes": ["As cut, the slab has an electric field inside, from a polar cut or from charge that passes between its sides, and it wasn't relaxed. Another termination of this face needn't have one. Such a field tilts a slab's levels, and makes its energy depend on its thickness. So its figures are unreliable, and none is given as a value.", "The remaining notes are on the crystal's structure and ground state.", "Learned potentials relaxed some other structures of this formula and put them higher, and DFT didn't calculate them, so one may still be lower."], "on_the_method": {"known_error": "None applies, since it gives no value."}}, "run_times": {"this_property": ["The learned potential PET-OMat, first guess at the structure, which DFT may not use (6 atoms): 9 s on 4 vCPUs (AMD EPYC).", "The learned potential PET-OMat, screening and relaxations of candidate slabs, 6 runs (at most 128 atoms): from 28 s (1 face) to 2.9 min (13 faces) on 16 vCPUs, summing to 7.4 min.", "r²SCAN+rVV10 single point, 38 runs: from 12 s (12 atoms, 196 k-points, cell with vacuum) to 7.1 min (84 atoms, 35 k-points, cell with vacuum) on 16 vCPUs, summing to 71 min.", "r²SCAN+rVV10 single point, 8 runs: from 11 s (6 atoms, 196 k-points) to 57 s (12 atoms, 140 k-points) on 4 vCPUs (AMD EPYC), summing to 3.9 min.", "r²SCAN+rVV10 relaxation in a fixed cell, 6 runs (cell with vacuum): from 44 s (24 atoms, 18 k-points, 6 steps) to 2.7 min (72 atoms, 9 k-points, 7 steps) on 16 vCPUs (AMD EPYC), summing to 10 min.", "r²SCAN+rVV10 single point with band energies, 3 runs (cell with vacuum): from 78 s (36 atoms, 21 k-points, bands at 21 k-points) to 3.5 min (72 atoms, 12 k-points, bands at 14 k-points) on 16 vCPUs (AMD EPYC), summing to 8.0 min.", "r²SCAN+rVV10 single point with band energies (6 atoms, 144 k-points, bands at 1 k-point): 10 s on 4 vCPUs (AMD EPYC).", "HSE06 single point with band energies (6 atoms, 144 k-points, bands at 7 k-points): 41 s on 16 vCPUs (AMD EPYC).", "HSE06 single point (24 atoms, 8 k-points, cell with vacuum): 12 min on 16 vCPUs (AMD EPYC).", "HSE06 single point, 2 runs (48 atoms, 4 k-points, cell with vacuum): 2.1 to 2.2 min each on 16 vCPUs (AMD EPYC).", "Together these used 31 vCPU-hours.", "These runs were for 12 cuts of its faces together."]}}